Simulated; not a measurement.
{"formula": "Y2O3", "space_group": "Ia-3", "property": "point defect", "of": {"defect": "O vacancy"}, "method": {"name": "r²SCAN supercell at one k-point, searched from several starting structures in PBEsol, corrected for its size, and set against HSE06's band edges, with the energies of the states that are stable or nearly so from a larger supercell of 160 atoms", "program": "VASP 6.6.1, with our DFT code for the band edges and the permittivity, and pydefect 0.10.1 for the correction", "known_error": "Seven anion vacancies' levels were 0.6 eV from measured ones on average; formation energies were 0.5 eV off for Schottky and Frenkel pairs, nearly all in halides, and a like calculation of neutral oxygen vacancies was 0.8 eV off; those tests had no larger supercell."}, "notes": ["The remaining notes are on the crystal's structure and ground state.", "The gap in r²SCAN is typically 20 to 30% too narrow, by our tests."], "caution": "Some of these results are doubtful; see the notes after them.", "structure": {"cell": {"a": 10.61}, "sites": [["Y", "8a", 0, 0, 0], ["Y", "24d", 0.2826, 0, 0.25], ["O", "48e", 0.0983, 0.1408, 0.6299]], "relaxed_in": "r²SCAN", "starting_structure": "a measured one from the Crystallography Open Database"}, "values": {"host_band_gap_eV": 5.65, "stable_charges": [2, 1, 0, -1], "further_charges_may_be_stable": true, "transition_levels": [{"charges": "+2/+1", "above_valence_band_eV": 2.97, "below_conduction_band_eV": 2.68}, {"charges": "+1/0", "above_valence_band_eV": 4.19, "below_conduction_band_eV": 1.46}, {"charges": "0/-1", "above_valence_band_eV": 5.29, "below_conduction_band_eV": 0.36}], "formation_energy_with_fermi_level_at_valence_band_top_eV": {"+2": -6.63, "+1": -3.66, "0": 0.53, "-1": 5.82, "-2": 11.59}, "formation_energy_with_fermi_level_in_mid_gap_eV": -0.98, "growth_for_these_energies": {"favours_the_defect": "most", "chemical_potentials_from_elements_at_0_K_eV": {"O": -6.45}, "in_equilibrium_with": ["elemental Y"]}, "opposite_growth": {"chemical_potentials_from_elements_at_0_K_eV": {"O": -1.1}, "in_equilibrium_with": ["O₂ gas at 1000 K and 1 bar"], "adds_to_formation_energy_eV": 5.35}, "unpaired_electrons": {"+2": 0, "+1": 1, "0": 0, "-1": 1}, "capture_of_a_carrier": {"charge_before": 1, "captures": "hole", "zero_phonon_line_eV": 2.97, "relaxation_energy_eV": null, "mean_phonon_energy_meV": null, "huang_rhys_factor": null, "classical_barrier_to_nonradiative_capture_eV": null, "emission_peak_if_radiative_eV": null, "emission_width_at_300_K_eV": null}}, "ground_state": {"method": "r²SCAN", "program": "our DFT code", "energy_above_hull_meV_per_atom": 0, "magnetic_order": "none"}, "notes_on_the_results": {"notes": ["Charges from +2 to −4 were calculated, in a supercell of 80 atoms whose images lie 10.6 Å apart. There, at one mean-value k-point, away from Γ, VASP relaxed 15 defect structures with PBEsol, and then, with r²SCAN, the best at each charge that the defect held. A relaxation stops, often at its first step in the second functional, once it is predicted to gain under 4 meV more in the first or 8 meV in the second, and that gain is counted. One that runs out of steps may have up to 50 meV left. The size correction (after Kumagai and Oba) uses a static permittivity of 12.8.", "Aligned by the mean electrostatic potential, HSE06's valence-band top lies 0.74 eV below r²SCAN's, and its conduction-band bottom 0.24 eV above r²SCAN's, whose gap is 4.67 eV with the supercell's settings. Unless it is said below, a deep level stays put while those edges move, so its depth changes by that edge's shift.", "With r²SCAN, VASP also relaxed the states that are stable or nearly so in a larger supercell, of 160 atoms whose images lie 15.0 Å apart, and corrected them likewise. That changed their energies by +0.03 eV at +2, 0.00 eV at +1, 0.00 eV at 0, +0.01 eV at −1 and +0.19 eV at −2. The results include those changes, while the structures, the relaxation that follows a capture and the energy of any state that wasn't run there are the first cell's. Counting from the valence-band top, the first cell alone gave (+2/+1) at 3.00 eV; (+1/0) at 4.19 eV; (0/−1) at 5.28 eV; (−1/−2) at 5.59 eV.", "Not every state passed its checks in the larger supercell: at a charge of −3, a carrier that was held in the first cell didn't stay localised there. So that cell gives no settled energy at a charge of −3. Any figure for that charge is only rough, and takes its change from the nearest states that passed, as +0.19 eV at −3.", "At a charge of +2, its 4 nearest Y (at first 2.25 to 2.33 Å away) move about 0.25 Å outwards. At a charge of +1, with one unpaired electron and 75% of the atoms' spin on four Y, its 4 nearest Y (at first 2.25 to 2.33 Å away) move about 0.1 Å outwards. At a charge of 0, its 4 nearest Y (at first 2.25 to 2.33 Å away) move about 0.05 Å outwards. At a charge of −1, with one unpaired electron and 40% of the atoms' spin on two Y, its 4 nearest Y (at first 2.25 to 2.33 Å away) move by under 0.05 Å on average.", "At a charge of +1 the defect can capture a hole from the valence-band top, which frees 2.97 eV. The energy that the atoms then give to phonons is too sensitive to the small forces that were left on the initial structure, so it isn't given, and nor is what follows from it. Any error in HSE06's gap passes into these energies. The hole is taken from its band's edge, though by this method it first traps itself in this crystal, by 0.51 eV, which would lower the zero-phonon line by as much.", "This method gives each carrier all of its band edge's move from r²SCAN to HSE06, or none of it, though a carrier may really take a part. Carriers that several atoms near the defect share, or that spread widely only in the larger supercell, are given none, which may leave the calculated state too low at a charge of −3. Carriers in a wide orbital are given all of it, which raises the calculated state by 0.5 eV at a charge of −4, and may be too much. So the energy at a charge of −3 or −4 turns on that, and isn't settled.", "These numbers aren't settled, and are only for information. With the Fermi level at the valence-band top, the formation energy came out at 17.29 eV at a charge of −3 and 24.17 eV at −4.", "O₂ is taken as no richer than at 1000 K and 1 bar, and all else is at 0 K. With the Fermi level less than 3.66 eV above the valence-band top its energy is below zero, so it would form until it had pushed the Fermi level back.", "By this method, the last electron at a charge of −1 is bound hardly more deeply, if at all, than one that traps itself in the perfect crystal, which gains perhaps 0.41 eV with its self-interaction avoided. So it may belong or pass to the host, and that charge may not be stable. HSE06 often makes so wide a gap too narrow, by a few tenths of an eV or, in the widest, by over 2 eV, so levels may lie further from one edge or both than is given, and one just inside the true gap may be missed. The edges' error also passes into the formation energies of charged states, and of those with a shallow or localised carrier.", "The remaining notes are on the crystal's structure and ground state.", "Only estimates put some other structures of this formula higher, so one may still be lower. They rest partly on a stored DFT result in ABINIT's r²SCAN, shifted by a fit to the scale of our DFT code's r²SCAN, and partly on structures that a learned potential relaxed, and DFT didn't."]}, "run_times": {"this_property": ["Our DFT code, r²SCAN single point (40 atoms, 3×3×3 k-mesh): 11 s on 4 vCPUs (Intel Xeon 6975P-C).", "Our DFT code, HSE06 single point with band energies (40 atoms, 2×2×2 k-mesh, bands at 2 k-points): 1.7 min on 16 vCPUs (AMD EPYC).", "Our DFT code, r²SCAN single point with band energies (40 atoms, 32 k-points, bands at 4 k-points): 79 s on 4 vCPUs (AMD EPYC 7R43).", "Our DFT code, r²SCAN DFPT Γ-point phonons, permittivity and Born charges with their ground state (40 atoms, 3×3×3 k-mesh, further k-points of its own for the field's response): 6 s on one H100 GPU.", "pydefect, finite-size charge corrections, 26 runs: 2 to 3 s each on 4 vCPUs, summing to 54 s.", "Its runs, timed or not, include those on the perfect crystal, and any on an element, but not those behind its hull of competing phases."]}}